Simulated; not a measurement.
{"formula": "HgAu2F8", "space_group": "P4/mcc", "property": "Seebeck coefficient against doping and temperature", "of": {"carriers": "electrons"}, "method": {"name": "Boltzmann equation at a constant relaxation time, on r²SCAN's bands with spin–orbit coupling", "program": "The DFT code and BoltzTraP2 26.3.1", "known_error": "In our only tests with gaps over 1 eV in r²SCAN, on three oxides and TiCoSb, whose gaps reach 2.2 eV, it fell short of all 14 measured coefficients, typically by a third. Our checks add no k-points between the lines that a note describes, so a value can occasionally be off by several times what they show, above all where many bands cross near an edge, as in a supercell."}, "notes": ["Each mass is that of one parabolic band with as many electrons and the same conductivity or Seebeck coefficient.", "The values without an axis are for grains of all orientations side by side.", "While one sign of carrier conducts, the coefficient depends on how the relaxation time changes with energy, and not on its length. The second set of values has scattering in proportion to the density of states, which in doped crystals missed measurements by more, nearly always falling short, and sometimes had the wrong sign.", "The highest power factor is sought among the dopings of 10¹⁷ to 10²¹ per cm³ that give the coefficient the carriers' own sign, and leave the Fermi level within 0.5 eV of the gap.", "Doping only moves the Fermi level in the static crystal's bands, which is crude at 10²¹ per cm³. Phonon drag and polarons are left out, and whether the crystal can be so doped or so heated isn't calculated.", "The remaining notes are on the crystal's structure and ground state.", "In our tests on compounds of Rh, Ir, Pd, Pt or Au with oxygen or a halogen, the gap in r²SCAN was typically 30 to 50% narrower than HSE06's, which may itself be too wide.", "With spin–orbit coupling a gap in r²SCAN is usually too narrow, so it needn't be nearer the real one than the gap without."], "caution": "The crystal's structure or ground state is in some doubt; see the notes after the results.", "values": {"net_doping_per_cm3": [1e+18, 1e+19, 1e+20, 1e+21], "seebeck_coefficient_microvolt_per_K": {"300 K": [-542, -345, -162, null], "600 K": [-633, -435, -242, -83], "900 K": [-684, -486, -290, -112]}, "seebeck_coefficient_with_scattering_by_density_of_states_microvolt_per_K": {"300 K": [-494, -298, null, null], "600 K": [-579, -381, -190, null], "900 K": [-627, -429, -234, -58]}, "seebeck_coefficient_by_axis_microvolt_per_K": {"a": {"300 K": [-542, -345, -161, -40], "600 K": [-629, -431, -238, -70], "900 K": [-673, -475, -278, -92]}, "c": {"300 K": [-542, -345, -162, null], "600 K": [-636, -438, -246, null], "900 K": [-692, -494, -299, null]}}, "conductivity_over_relaxation_time_1e18_per_ohm_m_s": {"300 K": [0.02, 0.2, 2.0, null], "600 K": [0.018, 0.18, 1.8, 15], "900 K": [0.016, 0.16, 1.6, 13]}, "conductivity_over_relaxation_time_by_axis_1e18_per_ohm_m_s": {"a": {"300 K": [0.014, 0.14, 1.4, 11], "600 K": [0.013, 0.13, 1.2, 9.7], "900 K": [0.011, 0.11, 1.1, 8.2]}, "c": {"300 K": [0.032, 0.32, 3.1, null], "600 K": [0.03, 0.3, 2.9, null], "900 K": [0.027, 0.27, 2.7, null]}}, "undoped_seebeck_coefficient_microvolt_per_K": {"900 K": -828}, "undoped_seebeck_coefficient_with_scattering_by_density_of_states_microvolt_per_K": {"900 K": -1091}, "undoped_seebeck_coefficient_by_axis_microvolt_per_K": {"a": {"900 K": -548}, "c": {"900 K": -1119}}, "undoped_conductivity_over_relaxation_time_1e18_per_ohm_m_s": {"900 K": 5.3e-05}, "undoped_conductivity_over_relaxation_time_by_axis_1e18_per_ohm_m_s": {"a": {"900 K": 4e-05}, "c": {"900 K": 7.8e-05}}, "undoped_carriers_of_each_sign_per_cm3": {"900 K": 2800000000000000.0}, "fermi_level_above_the_conduction_band_bottom_eV": {"300 K": [-0.1, -0.04, 0.04, 0.22], "600 K": [-0.25, -0.13, 0.0, 0.2], "900 K": [-0.43, -0.25, -0.07, 0.18]}, "conductivity_mass_in_electron_masses": {"300 K": [1.4, 1.4, 1.4, null], "600 K": [1.5, 1.5, 1.6, 1.9], "900 K": [1.7, 1.7, 1.8, 2.1]}, "seebeck_mass_in_electron_masses": {"300 K": [1.5, 1.5, 1.5, null], "600 K": [1.5, 1.5, 1.5, 1.4], "900 K": [1.5, 1.5, 1.5, 1.4]}, "highest_power_factor_over_relaxation_time_1e10_W_per_m_K2_s": {"300 K": null, "600 K": 13, "900 K": 19}, "doping_at_that_power_factor_per_cm3": {"300 K": null, "600 K": 3e+20, "900 K": 5e+20}, "seebeck_coefficient_at_that_power_factor_microvolt_per_K": {"300 K": null, "600 K": -150, "900 K": -167}, "gap_of_these_bands_eV": 1.97}, "structure": {"cell": {"a": 5.786, "c": 10.452}, "sites": [["Hg", "2a", 0, 0, 0.25], ["Au", "4e", 0, 0.5, 0], ["F", "16n", 0.152, 0.3131, 0.1286]], "relaxed_in": "r²SCAN", "starting_structure": "a measured one from the Crystallography Open Database"}, "ground_state": {"method": "r²SCAN", "program": "dft", "energy_above_hull_meV_per_atom": 0, "magnetic_order": "none"}, "notes_on_the_results": {"notes": ["The bands have a gap of 1.97 eV, against a gap of 2.11 eV without spin–orbit coupling.", "Within 0.3 eV of their bottom, the conduction bands have minima at M (one valley). Valleys with a barrier of under 15 meV between them count as one. Where two bands cross, the interpolation can make the crossing look like a valley.", "The sums count the calculated bands' states within 1.2 eV of the band edges, with BoltzTraP2's limit on the Fermi function's argument (fd._FD_XMAX) set to 60. For the second set, our script finds the mean squared velocity at each energy in bins of 0.005 meV, on up to eight randomly shifted k-meshes.", "BoltzTraP2 interpolated the bands from 306 k-points that symmetry leaves distinct, and misses further points near the edges by about 1 meV. The crystal's lattice planes lie up to 10.5 Å apart, so each k-point near a band edge was put on a line of 16 across the zone, at right angles to those planes. As a check, the sums were repeated with lines of half as many, and with a Fourier series that is smoother from one line to the next, each time with other random shifts. That changes the given tables of Seebeck coefficients and conductivities by 5% or less, with a coefficient's size taken as at least 86 μV/K and at most 500. Any that it changes by over 5%, or doesn't give, is null, as is an axis's coefficient wherever its conductivity is. So is any mass or power factor that rests on one, or itself changes by over 10%, or whose best doping isn't settled.", "The undoped values hang on the gap, and the coefficient above all on the assumption that electrons and holes have the same relaxation time. At 900 K they hold only for a perfect crystal, since a real one's defects can outnumber so few carriers. At 300 and 600 K so few carriers cross the gap that they aren't given.", "The remaining notes are on the crystal's structure and ground state.", "Learned potentials relaxed some other structures of this formula and put them higher, and DFT didn't calculate them, so one may still be lower."]}, "run_times": {"this_property": ["r²SCAN+SOC single point with band energies, 2 runs (22 atoms, 36 k-points): 14 s (bands at 24 k-points) and 1.7 min (bands at 79 k-points) on 16 vCPUs.", "r²SCAN+SOC single point with band energies, 2 runs (22 atoms, 36 k-points): 60 s (bands at 120 k-points) and 2.3 min (bands at 121 k-points) on 16 vCPUs (Intel Xeon).", "BoltzTraP2, band interpolation and Boltzmann transport, 3 runs (22 atoms, 17 bands): from 18 s (170 irreducible k-points) to 25 s (306 irreducible k-points) on 4 vCPUs (Intel Xeon), summing to 66 s.", "BoltzTraP2, band interpolation and search for valleys (22 atoms, 17 bands, 71 irreducible k-points): 2 s on 4 vCPUs (AMD EPYC).", "Together these used 89 vCPU-minutes."]}}